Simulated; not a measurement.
{"formula": "Na2Ti3O7", "space_group": "P2_1/m", "property": "relaxed structure and ground state", "method": {"name": "B3LYP", "program": "dft", "in_general": "The crystal is relaxed with density functional theory in a plane-wave PAW code, using B3LYP, a hybrid functional that was fitted to molecules, with a fifth of exact exchange, with spin. DFT starts from a learned potential's guess (PET-MAD or PET-OMat) where that lies near the starting structure, and from the starting structure too where the guess goes far. A few collinear magnetic orders are tried wherever a moment survives, and the relaxation keeps the starting symmetry unless such an order lowers it. All this is at 0 K, for perfectly ordered crystals, without zero-point energy, spin–orbit coupling, a Hubbard U or long-range dispersion forces. Here r²SCAN relaxes each crystal first and searches its magnetic orders. B3LYP then relaxes it again on a coarser k-mesh, and its energy is corrected to the usual mesh by the change that r²SCAN shows between the two. In HSE06, where we tested it, that leaves an error of about 2 meV per atom in an insulator, and up to 20 in a metal. Where both functionals give a crystal no moments and a gap of over 0.15 eV, and r²SCAN shows that the coarser mesh displaces its structure, that is corrected in the same way."}, "values": {"volume_Å3_per_atom": 12.33, "density_g_per_cm3": 3.38, "band_gap_eV": 5.02, "least_direct_gap_eV": 5.05, "magnetic_order": "none"}, "structure": {"cell": {"a": 8.632, "b": 3.79, "c": 9.239, "beta": 101.77}, "sites": [["Na", "2e", 0.0003, 0.25, 0.1551], ["Na", "2e", 0.1807, 0.25, 0.5992], ["Ti", "2e", 0.533, 0.25, 0.2798], ["Ti", "2e", 0.6475, 0.25, 0.9841], ["Ti", "2e", 0.7476, 0.25, 0.6724], ["O", "2e", 0.3083, 0.25, 0.3201], ["O", "2e", 0.4162, 0.25, 0.0453], ["O", "2e", 0.5137, 0.25, 0.7519], ["O", "2e", 0.6555, 0.25, 0.4584], ["O", "2e", 0.7183, 0.25, 0.1845], ["O", "2e", 0.8223, 0.25, 0.9079], ["O", "2e", 0.9422, 0.25, 0.6576]], "relaxed_in": "B3LYP", "starting_structure": "a measured one from the Crystallography Open Database", "before_relaxation": {"space_group": "P2_1/m", "cell": {"a": 8.571, "b": 3.804, "c": 9.135, "beta": 101.57}, "sites": [["Na", "2e", 0.008, 0.25, 0.154], ["Na", "2e", 0.182, 0.25, 0.595], ["Ti", "2e", 0.5278, 0.25, 0.2806], ["Ti", "2e", 0.642, 0.25, 0.9811], ["Ti", "2e", 0.7467, 0.25, 0.673], ["O", "2e", 0.291, 0.25, 0.313], ["O", "2e", 0.405, 0.25, 0.031], ["O", "2e", 0.497, 0.25, 0.745], ["O", "2e", 0.64, 0.25, 0.473], ["O", "2e", 0.721, 0.25, 0.195], ["O", "2e", 0.814, 0.25, 0.885], ["O", "2e", 0.938, 0.25, 0.645]]}}, "measured": ["Measured at an unlisted temperature: a = 8.571 Å, b = 3.804 Å, c = 9.135 Å and β = 101.57° (Andersson and Wadsley, Acta Crystallographica 14, 1245, 1961; COD 2310331). The relaxed volume is 1.4% larger. In the measured cell, the relaxed fractional coordinates put every atom within 0.21 Å of its measured place. One O atom's nearest neighbours in the measured crystal include Ti at 1.91 Å, and in the relaxed one those two lie 2.14 Å apart."], "notes_on_the_results": {"notes": ["Relaxed Na₂Ti₃O₇: space group P2_1/m, 24 atoms in the primitive cell, 12.33 Å³ per atom, 3.38 g/cm³", "Neighbours: Na1 has 7 O at 2.48 to 2.78 Å. Na2 has 9 O at 2.23 to 3.05 Å. Ti1 and Ti2 have 6 O at 1.77 to 2.22 Å [TiO₆ octahedron, uneven bonds, angles 78 to 105°]. Ti3 has 6 O (1 at 1.71 and 5 at 1.96 to 2.28 Å) [TiO₆ octahedron, uneven bonds, angles 75 to 105°]. O1 has 3 Ti (2 at 1.96 and 1 at 2.05 Å) and 1 Na at 2.78 Å. O2 has 4 Ti (2 at 1.98, 1 at 2.18 and 1 at 2.20 Å). O3 has 4 Ti (2 at 1.95, 1 at 2.22 and 1 at 2.28 Å, the nearest two 153° apart). O4 has 2 Ti at 1.77 and 1.97 Å (167° apart) and 2 Na at 2.49 Å. O5 has 2 Ti at 1.83 and 1.98 Å (108° apart) and 3 Na (1 at 2.50 and 2 at 2.76 Å). O6 has 2 Ti at 1.79 and 2.14 Å (107° apart) and 3 Na (1 at 2.48 and 2 at 2.58 Å). O7 has 1 Ti at 1.71 Å and 5 Na (1 at 2.23, 2 at 2.55 and 2 at 3.05 Å). The shortest Na–Ti distance is 3.07 Å, Ti–Ti 3.09 Å and Na–Na 3.44 Å.", "DFT ends in this structure both from the starting structure and from a learned potential's guess.", "Formation energy: −3.062 eV per atom, from bcc Na (space group Im-3m), hcp Ti (space group P6_3/mmc) and O₂ molecules.", "Magnetism: no moments.", "r²SCAN had relaxed the crystal to 12.06 Å³ per atom.", "Band gap (B3LYP): 5.02 eV, indirect, from Γ to the zone-boundary point k = (0, 0, 0.5). The least direct gap is 5.05 eV, at Γ. On this structure r²SCAN's gap is 3.53 eV, and its least direct gap is 3.55 eV. Here k is in the reciprocal axes of the conventional cell."]}, "run_times": {"this_calculation": ["The learned potential PET-MAD, first guess at the structure, which DFT may not use (24 atoms): 17 s on 4 vCPUs (Intel Xeon).", "r²SCAN single point, 4 runs (24 atoms): from 4 s (12 k-points) to 60 s (36 k-points, spin-polarised) on 4 vCPUs, summing to 2.2 min.", "r²SCAN single point (24 atoms, 140 k-points): 6 s on 16 vCPUs (AMD EPYC).", "r²SCAN relaxation, 2 runs (24 atoms): 36 s (36 k-points, 7 steps) and 47 s (30 k-points, 9 steps) on 16 vCPUs.", "B3LYP relaxation (24 atoms, 12 k-points, 10 steps): 5.0 min on 16 vCPUs (AMD EPYC).", "r²SCAN single point with band energies, 2 runs (24 atoms, 36 k-points): 5 s (bands at 37 k-points) and 11 s (bands at 92 k-points) on 16 vCPUs (AMD EPYC).", "B3LYP single point with band energies (24 atoms, 30 k-points, bands at 1 k-point): 57 s on 16 vCPUs (AMD EPYC).", "Together these used 2.2 vCPU-hours."]}}